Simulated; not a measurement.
{"formula": "Rh3B", "space_group": "Cmcm", "property": "optical response and colour of a metal", "method": {"name": "r²SCAN", "program": "dft", "known_error": "In our tests on 21 metals, its reflectance near 633 nm missed the measured one by 4 percentage points in the median, but by 19 to 28 in copper, TiN and AuAl₂, and in an earlier test by 38 in VN."}, "notes": ["The spectrum is that of independent particles, without local fields or spin–orbit coupling. The free electrons' damping isn't calculated, but taken as 0.1 eV. The transitions between bands are smeared by 0.1 eV, and their lifetimes, which would smooth peaks and dips, are left out.", "A reflectance is a flat surface's at normal incidence, and the colour is that of its mirror reflection in daylight. They and ε are means over polarisations. The film is free-standing and has that mean ε, and the sunlight is AM1.5G. The sphere is far smaller than the wavelength, and a value for a range is a mean over photon energy.", "These are the figures of the magnetic order that is given, and can change much with that order. The plasma energy and colour can be far off if the moments are false.", "The lowest plasmon is taken as the first energy at which ε₁ rises through zero with an ε₂ under 2, or under 5 if that zero is sharp."], "caution": "The crystal's structure or ground state is in some doubt; see the notes after the results.", "structure": {"cell": {"a": 2.787, "b": 8.974, "c": 7.667}, "sites": [["Rh", "4c", 0, 0.0896, 0.25], ["Rh", "8f", 0, 0.3662, 0.072], ["B", "4c", 0, 0.7711, 0.25]], "relaxed_in": "r²SCAN", "starting_structure": "a calculated one, made by putting other elements into a structure from the Materials Project or the Crystallography Open Database and relaxing it with the learned potential PET-OMat"}, "values": {"unscreened_plasma_energy_of_free_electrons_eV": 4.91, "least_unscreened_plasma_energy_over_polarisations_eV": 3.91, "polarisation_of_plasmon_and_onset": "along a", "lowest_plasmon_eV": null, "interband_onset_eV": null, "reflectance_percent": {"450 nm": 62, "550 nm": 67, "633 nm": 68, "650 nm": 68}, "permittivity_at_633_nm": {"ε1": -13, "ε2": 27}, "interband_ε2": {"0.5 eV": 153, "0.75 eV": 86, "1 eV": 62, "1.25 eV": 43, "1.5 eV": 31, "2 eV": 26, "3 eV": 14, "5 eV": 7.5}, "plasmonic_quality_−ε1/ε2_at_633_nm": 0.49, "colour_CIELAB": {"L*": 86, "a*": -1, "b*": 4, "C*": 4}, "sunlight_absorbed_by_an_opaque_piece_percent": 28, "daylight_through_a_10_nm_film_percent": 17, "width_of_hyperbolic_range_eV": 0.0, "absorption_of_a_small_sphere_in_water_um2_per_um3": {"400 to 700 nm": 13, "700 to 1350 nm": 3.1}, "mean_interband_ε2_from_800_to_2500_nm": 67}, "ground_state": {"method": "r²SCAN", "program": "dft", "energy_above_hull_meV_per_atom": 21, "magnetic_order": "ferromagnetic"}, "notes_on_the_results": {"notes": ["The free electrons' plasma energy is 4.91 eV (6.3 along a, 4.2 along b and 3.9 along c). The plasmon is given for light polarised along a, where the crystal conducts best. That polarisation's ε₁ first rises through zero at 7.34 eV, but with an ε₂ of 3.7 that is too damped to count as a plasmon. With such a loss a zero counts only if its width is under a fifth of its energy, and this one's width is 3.95 eV. That polarisation has no plasmon up to 24 eV.", "For light polarised along a, the ε₂ of the transitions between bands is already over 1 at 0.3 eV, the lowest energy that is looked at, so no onset is given.", "At 633 nm, depending on the polarisation, it reflects 69% along a, 70% along b and 66% along c, a contrast of 4 points.", "The absorption of a small sphere of it in water has no strong, clear peak between 0.5 and 5 eV, but rises to 69 μm² per μm³ by 5 eV. The sphere's plasmon needs ε₁ near −3.5 and a small ε₂.", "From 6.27 eV to 7.08 eV, ε₁ is negative for one polarisation and positive for another, and that is the widest of several such stretches. But to count as hyperbolic it has to be larger in size than ε₂ in both, and no such range is 0.05 eV wide. Within that stretch it comes nearest at 6.68 eV, where ε is −0.82 + 3.9i along a, 0.32 + 5.6i along b and −0.29 + 5.5i along c.", "The remaining notes are on the crystal's structure and ground state.", "DFT often gives a metal weak moments that the real one lacks, so this one's may not be real.", "The ground state leaves out spin–orbit coupling, which is strong on Rh, and can change or remove the moments, and with them the order and any gap."]}, "run_times": {"this_property": ["r²SCAN single point with independent-particle optics (8 atoms, 960 k-points, 480-point k-mesh for the optics, 120 bands, k·p interpolation between the k-points, spin-polarised): 67 s on 16 vCPUs (AMD EPYC)."]}}